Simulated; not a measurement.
{"formula": "FePd4Zn3", "space_group": "P4/mmm", "property": "electric field gradients and quadrupole couplings", "method": {"name": "r²SCAN", "program": "our DFT code", "known_error": "In our tests on 74 crystals, none a known magnet or with a U, 83 quadrupole couplings lay typically 10% from the measured ones, but small ones can be far off, and in four salts with nearly degenerate d orbitals Fe's Mössbauer splittings were mostly 1.6 to 3 times too large."}, "notes": ["The gradients are for atoms at rest. Vzz is the tensor's principal value of largest size. A coupling is the size of eQVzz/h, for the isotope's tabulated quadrupole moment Q (Stone, IAEA, INDC(NDS)-0833, 2021). A site's number counts its element's sites in the structure's order.", "The gradients are those of the magnetic state, whose order, uneven filling of the orbitals or slight distortion can give a site a gradient or an asymmetry that the structure's symmetry forbids. Where it makes a site's atoms differ, the largest is given. An NQR line leaves out the hyperfine field of that order, which would split it.", "The remaining notes are on the crystal's structure and ground state.", "r²SCAN puts the magnetic metals Cr, Fe and Co too low in energy beside many of their compounds, so one that has been made can seem unstable, most of all where that element is among its competing phases.", "r²SCAN can give a metal moments that are too large, or that the real one lacks, and can choose the wrong order."], "caution": "Some of these results are doubtful; see the notes after them.", "values": {"sites": {"Fe": {"Vzz_1e21_V_per_m2": 3.23, "asymmetry": 0.0}, "Pd1": {"Vzz_1e21_V_per_m2": 3.05, "asymmetry": 0.0, "isotope": "105Pd", "quadrupole_coupling_size_MHz": 48.7, "highest_NQR_line_MHz": 14.6}, "Pd2": {"Vzz_1e21_V_per_m2": 5.68, "asymmetry": 0.0, "isotope": "105Pd", "quadrupole_coupling_size_MHz": 90.6, "highest_NQR_line_MHz": 27.2}, "Zn1": {"Vzz_1e21_V_per_m2": -1.93, "asymmetry": 0.0, "Vzz_axis": "along c", "isotope": "67Zn", "quadrupole_coupling_size_MHz": 5.69, "highest_NQR_line_MHz": 1.71}, "Zn2": {"Vzz_1e21_V_per_m2": -1.87, "asymmetry": 0.0, "Vzz_axis": "along c", "isotope": "67Zn", "quadrupole_coupling_size_MHz": 5.5, "highest_NQR_line_MHz": 1.65}}}, "structure": {"cell": {"a": 2.843, "c": 13.744}, "sites": [["Fe", "1a", 0, 0, 0], ["Pd", "2h", 0.5, 0.5, 0.1267], ["Pd", "2h", 0.5, 0.5, 0.3757], ["Zn", "1b", 0, 0, 0.5], ["Zn", "2g", 0, 0, 0.2511]], "relaxed_in": "r²SCAN", "starting_structure": "a calculated one from the Alexandria database"}, "ground_state": {"method": "r²SCAN", "program": "our DFT code", "energy_above_hull_meV_per_atom": 18, "magnetic_order": "antiferromagnetic"}, "notes_on_the_results": {"notes": ["The gradient at Pd1 and Pd2 is what is left of large parts that cancel. In our repeats of gradients over 0.3 × 10²¹ V/m² that passed our other checks, our DFT code's and VASP's sizes differed by over a quarter at 3 of 36 sites of Pd and 12 of 55 of Pt.", "At Fe, Pd1 and Pd2, a coarser mesh of k-points may change the gradient by up to a quarter, or by 0.04 × 10²¹ V/m² where it is small."]}, "run_times": {"this_property": ["Our DFT code, r²SCAN single point with electric field gradients, 2 runs (16 atoms, spin-polarised): 30 s (392 k-points) and 67 s (968 k-points) on 16 vCPUs (AMD EPYC)."]}}